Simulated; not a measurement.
{"reaction": "[WO₂(OH)(H₂O)₃]⁺ + e⁻ ⇌ [WO(OH)₃(H₂O)₂]", "what": "Reduction of W(VI) with only water's ligands, at a net charge of +1, to W(V), with no proton", "about": "An equilibrium in water at 25 °C and infinite dilution, of the sort that decides what wet etches, cleans and polishes dissolve and keep in solution. A complex here has one central atom, and is given in its lowest form found, with whatever number of bound waters that has. Ions and ligands are crossed to fill series, so many of these species would really precipitate, polymerise or react further, or form too slowly to be seen, and none of that is considered.", "series": ["Reduction of M(VI) with only water's ligands, at a net charge of +1, to M(V), with no proton", "Reduction of W(VI) with only water's ligands, at a net charge of q, to W(V), with no proton"], "method": {"solvent": "There are two models of the water, both inside a continuum. The fuller one gives each solute 12 explicit outer waters, beyond any that are bound to its centre. The other has no outer waters. The continuum has no hydrogen bonds, and hydrates small or highly charged ions too weakly, so without outer waters a reaction that neutralises charge is often too favourable by many powers of ten.", "structures": "The learned potential OrbMol-v2, with a cheap continuum and corrections from DFT, searched the number of bound waters, the donors, the protons' places, the shape and the conformation. The lowest forms were then relaxed in B3LYP-D4 by PySCF, in C-PCM water with SMD's radii, with def2-SVP on H to F, def2-TZVP on heavier atoms (less the main groups' f functions), and diffuse functions on N, chalcogens and halogens. They were ranked by their free energy in ωB97M-V, the main method, less 8 kJ/mol for each bound water, which is our estimate of its gain from outer waters. The lowest was given outer waters, as were any close second and any likely form with one or two more bound waters, which may last only among outer ones. The lowest of those was then taken, by that method and the potential's vibrations, or by DFT's own where those were in doubt. It's used in every method. The model with no outer waters uses the form from which that cluster was begun, which needn't be its own lowest. Except under its clusters, a species is described below as it is with no outer waters.", "outer_waters": "The learned potential searched about 250 arrangements of the outer waters on that form, and B3LYP-D4 relaxed the whole of the likeliest cluster in which the solute keeps its protons and ligands. Its vibrations are from one-sided differences of DFT's forces, less the potential's estimate of their anharmonic error. A solute X has the chemical potential of X(H₂O)₁₂, less that of (H₂O)₁₂ at a twelfth of the liquid's concentration. One minimum so stands for the liquid's many arrangements. Bound waters may come off as it relaxes, which leaves more than 12 outer ones, and those further ones are subtracted at water's own chemical potential. The solute's conformation isn't searched again among the waters, so it may keep an inner hydrogen bond that they would really open. A free ligand, or an ion with only water's ligands, usually has the mean of two or three independent searches. Any CCSD(T) value with outer waters is ωB97M-V's, plus what CCSD(T) changes in the reaction without them, in which each proton is for this counted as H₃O⁺ less H₂O. There is none if a species has another form among the waters.", "free_energies": "All methods share the terms for nuclear motion: a rigid rotor with B3LYP-D4's unscaled harmonic vibrations, from differences of its forces, with Grimme's free-rotor entropy for modes under about 100 cm⁻¹. Small imaginary wavenumbers, which waters' nearly free turns often give, count as real. The terms include the spin's multiplicity and the symmetry number, which for a complex and its clusters is that of its donors on the nearest ideal polyhedron, halved if it's chiral and its ligand isn't. A linear complex has the whole molecule's, if that is larger. Other forms, conformers and orbital degeneracy aren't counted. Solutes are at 1 mol/L, and water is the pure liquid.", "stand_ins": "So it searched again, with a closed-shell element standing in for the centre, for the outer waters of [WO₂(OH)(H₂O)₃]⁺, and for the outer waters of [WO(OH)₃(H₂O)₂]. DFT relaxed both results with the real element, and the second was taken if it was clearly lower or a new form.", "energies": "Final energies are single points by PySCF, in the def2-TZVPD basis with density fitting, in SMD's continuum of water at 25 °C, with SMD18's radii for Br and I and at least 2 Å for each metal. Elements past Kr have def2's scalar-relativistic core potentials, and there is no other relativity, no spin–orbit coupling and no counterpoise correction. The second continuum is C-PCM, with 1.2 times the van der Waals radii (1.32 Å for H, and at least 2.4 Å for metals) and no surface tensions. The values in a vacuum are on the same structures. There most ions with two or more negative charges don't bind their last electrons, which only the basis holds in. Open shells are unrestricted. Several fillings of the centre's open shell were tried where its levels lie close.", "water": "With outer waters, a water molecule's chemical potential is the step from (H₂O)₁₂ to (H₂O)₁₃, by the means of about 16 searches of each. Without them, it's that of one molecule in the continuum, at 55.34 mol/L.", "protons": "With outer waters, the proton's chemical potential is calculated, as the step from (H₂O)₁₂ to H⁺(H₂O)₁₂. Without them it isn't calculated: its hydration free energy is −1112.5 kJ/mol, which Tissandier and colleagues derived from measurements (as given by Kelly, Cramer and Truhlar, J. Phys. Chem. B 111, 408).", "electrons": "The electron is at the standard hydrogen electrode, with H₂ gas at 1 bar calculated in the same method.", "properties": "Charges, spins and Wiberg's bond orders are of ωB97M-V's orbitals in SMD, in intrinsic atomic orbitals that are built on the free atoms' Hartree–Fock orbitals. The frontier levels are that calculation's too, where the lowest empty one is often a diffuse state, and the dipole is about the centre of mass.", "tests": "Of 464 species that were searched again with twice the starts, 13 came out over 14 kJ/mol lower with outer waters, which is 2.5 powers of ten in a constant, and 13 as much higher. The largest fall was 25 kJ/mol. Of 925 searches of outer waters on ions that had several, 1 ended over 25 kJ/mol above their middle one, or the lower of two. Such a stray is left out, but wouldn't be noticed in a complex with a ligand, which nearly always has only one. In 189 reactions with no outer waters, ωB97M-V/def2-QZVPPD was 2.9 kJ/mol from the main method on average (4.2% of their free energies' mean size). In 189 reactions with no outer waters, ωB97M-V by Psi4 was 0.9 kJ/mol from the main method on average (1.3% of their free energies' mean size).", "runs": "The runs below include those on rival forms, whose warnings needn't apply to the forms that are used."}, "results": [{"model": "with 12 outer waters", "equation": "[WO₂(OH)(H₂O)₃]⁺ + e⁻ ⇌ [WO(OH)₃(H₂O)₂]", "known_error": "Against 76 potentials that were measured, or follow from measured constants, ωB97M-V's values with 12 outer waters were 0.20 V off on average (34% of their mean size), with a mean error of +0.12. The other methods' average misses were: PBE0-D3(BJ) 0.19, r²SCAN-D4 0.31, CCSD(T) 0.08 (on 12). Between like-charged cases that differ only in the ion or the ligand, the 104 changes were off by 35% of their measured mean size, and 96% of the 83 of 0.2 V or more had the right sign. Within one oxidation state, the 46 changes were off by 14% of their measured mean size, and 100% of the 35 of 0.2 V or more had the right sign. The check of ωB97M-V, whose marks were 0.3 V, 50% and 85%, was passed. For the 4 with this case's charges, the mean error was +0.19. For the 47 with only water's ligands, the mean error was +0.14, with a standard deviation of 0.27. Too few have this ion to give an error for those.", "scatter": "Independent searches of one solute's outer waters scatter by about 6 kJ/mol, which here is a standard deviation of about 0.06 in the value.", "standard potential against the hydrogen electrode, in V": {"ωB97M-V": -0.44, "PBE0-D3(BJ)": -0.53, "r²SCAN-D4": -0.78}, "agreement": "The 3 methods agree in sign, and span 0.34, or 77% of ωB97M-V's value. They share the structures and the model of the water, whose errors aren't in that spread."}, {"model": "with no outer waters", "equation": "[WO₂(OH)(H₂O)₃]⁺ + e⁻ ⇌ [WO(OH)₃(H₂O)₂]", "known_error": "Against 76 potentials that were measured, or follow from measured constants, ωB97M-V's values with no outer waters were 0.47 V off on average (83% of their mean size), with a mean error of +0.43. The other methods' average misses were: PBE0-D3(BJ) 0.36, r²SCAN-D4 0.27, LC-ωPBE-D3(BJ) 0.44, CCSD(T) 0.29 (on 12). Between like-charged cases that differ only in the ion or the ligand, the 104 changes were off by 29% of their measured mean size, and 99% of the 83 of 0.2 V or more had the right sign. Within one oxidation state, the 46 changes were off by 18% of their measured mean size, and 100% of the 35 of 0.2 V or more had the right sign. The check of ωB97M-V, whose marks were 0.3 V, 50% and 85%, was missed. For the 4 with this case's charges, the mean error was +0.48. For the 47 with only water's ligands, the mean error was +0.43, with a standard deviation of 0.37. Too few have this ion to give an error for those.", "standard potential against the hydrogen electrode, in V": {"ωB97M-V": -0.08, "PBE0-D3(BJ)": -0.31, "r²SCAN-D4": -0.53, "LC-ωPBE-D3(BJ)": -0.15}, "agreement": "The 4 methods agree in sign, and span 0.45. They share the structures and the model of the water, whose errors aren't in that spread.", "in_another_continuum": {"ωB97M-V in C-PCM": 0.15}}], "free_energy's_parts_kJ_per_mol, with H₂ as the reductant": {"ωB97M-V energy in a vacuum": 878.0, "ωB97M-V SMD solvation": 267.4, "the protons' cited hydration": -1112.5, "B3LYP-D4 nuclear motion, with spin and symmetry": -25.2, "total with no outer waters": 7.7, "ωB97M-V change to the model with outer waters": 34.4, "total with 12 outer waters": 42.1}, "species": [{"species": "[WO₂(OH)(H₂O)₃]⁺", "spin": "singlet", "coordination_number": 6, "shape": "distorted octahedral", "opposite_each_other": ["H₂O and O", "H₂O and O", "H₂O and OH"], "bonds_to_the_centre": [{"donor": "O", "B3LYP-D4_lengths_Å": [1.725, 1.725], "ωB97M-V_bond_orders": [1.73, 1.74]}, {"donor": "OH", "B3LYP-D4_lengths_Å": [1.892], "ωB97M-V_bond_orders": [0.89]}, {"donor": "H₂O", "B3LYP-D4_lengths_Å": [2.171, 2.27, 2.277], "ωB97M-V_bond_orders": [0.34, 0.25, 0.25]}], "ωB97M-V_charges_e": {"W": 2.07, "H₂O, on average": 0.2, "OH": -0.34, "O, on average": -0.66}, "most_positive_proton": {"on": "O", "ωB97M-V_charge_e": 0.46, "B3LYP-D4_bond_length_Å": 0.974}, "ωB97M-V_levels_eV": {"highest filled": -11.194, "lowest empty": 0.139}, "ωB97M-V_dipole_D": 18.1, "ωB97M-V_SMD_solvation_energy_kJ_per_mol": -461.3, "B3LYP-D4_zero_point_energy_kJ_per_mol": 247.4, "symmetry_number": 1, "searched": {"relaxations by the learned potential": 264, "constitutions ranked by DFT": 13, "forms that DFT began to relax": 7}, "other_forms": [{"form": "[WO(OH)₃(H₂O)₂]⁺", "spin": "singlet", "shape": "octahedral", "donors": {"H₂O": 2, "OH": 3, "O": 1}, "free_energy_above_it_with_no_outer_waters_kJ_per_mol": {"ωB97M-V": -1.2, "PBE0-D3(BJ)": -3.1, "r²SCAN-D4": -6.1, "LC-ωPBE-D3(BJ)": -3.4}}], "B3LYP-D4_harmonic_wavenumbers_cm⁻¹": "88 104 124 157 171 173 197 207 223 255 281 297 317 332 348 367 382 432 469 612 647 678 742 768 918 990 1582 1588 1591 3709 3728 3731 3755 3783 3803 3808", "B3LYP-D4_atoms_Å": "W 0.000 0.000 0.000; O -1.775 -0.710 -1.030; O -1.133 -1.048 1.673; O 1.095 0.551 1.441; O -1.531 1.536 0.672; O 0.795 -1.461 -0.458; O 0.386 1.130 -1.244; H -2.627 -0.257 -0.897; H -1.948 -1.669 -1.014; H -1.083 -0.637 2.554; H -2.061 -1.313 1.544; H 1.139 1.496 1.666; H -1.887 2.150 0.008; H -2.266 1.295 1.262", "forms_compared_with_outer_waters": {"about": "Each is from its own search, and as DFT left it. Their free energies are by ωB97M-V and the learned potential's vibrations, and are unsure by about 10 kJ/mol. ", "forms": [{"form": "[WO₂(OH)(H₂O)₃]⁺", "spin": "singlet", "shape": "octahedral", "donors": {"H₂O": 3, "OH": 1, "O": 2}, "free_energy_kJ_per_mol": 0}, {"form": "[WO(OH)₃(H₂O)₂]⁺", "spin": "singlet", "shape": "octahedral", "donors": {"H₂O": 2, "OH": 3, "O": 1}, "free_energy_kJ_per_mol": 3}]}, "its_clusters_with_outer_waters": [{"hydrogen_bonds_given_to_the_outer_waters": 7, "hydrogen_bonds_taken_from_them": 3, "ωB97M-V_charge_on_them_e": 0.54, "B3LYP-D4_bonds_to_the_centre_Å": {"O": [1.741, 1.745], "OH": [1.886], "H₂O": [2.071, 2.213, 2.288]}, "ωB97M-V_chemical_potential_less_that_with_no_outer_waters_kJ_per_mol": -42.3}, {"hydrogen_bonds_given_to_the_outer_waters": 7, "hydrogen_bonds_taken_from_them": 4, "ωB97M-V_charge_on_them_e": 0.54, "B3LYP-D4_bonds_to_the_centre_Å": {"O": [1.742, 1.752], "OH": [1.867], "H₂O": [2.099, 2.209, 2.253]}, "ωB97M-V_chemical_potential_less_that_with_no_outer_waters_kJ_per_mol": -49.7}], "the_first_cluster's_B3LYP-D4_atoms_Å": "W 0.000 0.000 0.000; O -1.844 -0.768 -0.547; O -0.377 -1.387 1.682; O 1.377 0.597 1.143; O -1.407 1.204 1.344; O 0.872 -1.210 -0.897; O -0.149 1.334 -1.116; H -2.677 -0.189 -0.651; H -2.138 -1.740 -0.580; H -0.130 -1.103 2.599; H -1.226 -1.912 1.768; H 1.192 1.186 1.929; H -1.895 1.892 0.835; H -2.079 0.700 1.885; O -2.587 -4.923 3.560; H -2.856 -4.751 4.476; H -1.697 -5.302 3.635; O -1.223 -4.863 -1.798; H -1.388 -5.793 -1.581; H -0.451 -4.596 -1.236; O -2.661 -2.681 1.988; H -2.635 -3.491 2.552; H -2.906 -2.961 1.076; O -2.936 -3.087 -0.694; H -3.649 -2.783 -1.306; H -2.398 -3.782 -1.156; O -3.968 0.633 -0.935; H -4.554 0.617 -0.132; H -3.587 1.539 -0.961; O -5.482 0.471 1.303; H -5.865 1.316 1.584; H -4.744 0.296 1.935; O 0.827 -3.926 -0.238; H 0.878 -2.969 -0.456; H 0.542 -3.945 0.689; O -3.241 -0.146 2.750; H -3.100 -1.109 2.565; H -3.200 -0.045 3.713; O 0.557 1.976 3.281; H 0.451 1.144 3.794; H -0.289 2.045 2.799; O -2.396 2.879 -0.615; H -2.435 3.845 -0.685; H -1.552 2.601 -1.030; O 0.215 -0.635 4.222; H 0.993 -1.074 4.601; H -0.510 -0.830 4.837; O -4.819 -1.766 -2.200; H -4.702 -1.791 -3.162; H -4.549 -0.862 -1.935"}, {"species": "[WO(OH)₃(H₂O)₂]", "spin": "doublet", "spins_tried": ["doublet"], "ωB97M-V_⟨S²⟩": 0.754, "coordination_number": 6, "shape": "distorted octahedral", "opposite_each_other": ["H₂O and O", "H₂O and OH", "OH and OH"], "bonds_to_the_centre": [{"donor": "O", "B3LYP-D4_lengths_Å": [1.729], "ωB97M-V_bond_orders": [1.73]}, {"donor": "OH", "B3LYP-D4_lengths_Å": [1.953, 1.985, 1.991], "ωB97M-V_bond_orders": [0.77, 0.68, 0.67]}, {"donor": "H₂O", "B3LYP-D4_lengths_Å": [2.185, 2.422], "ωB97M-V_bond_orders": [0.32, 0.18]}], "ωB97M-V_charges_e": {"W": 1.91, "O": -0.72, "OH, on average": -0.5, "H₂O, on average": 0.16}, "ωB97M-V_spin_on_the_centre": 0.96, "most_positive_proton": {"on": "O", "ωB97M-V_charge_e": 0.447, "B3LYP-D4_bond_length_Å": 0.973}, "ωB97M-V_levels_eV": {"highest filled": -7.814, "lowest empty": 0.632}, "ωB97M-V_dipole_D": 13.62, "ωB97M-V_SMD_solvation_energy_kJ_per_mol": -193.9, "B3LYP-D4_zero_point_energy_kJ_per_mol": 240.3, "symmetry_number": 1, "searched": {"relaxations by the learned potential": 264, "constitutions ranked by DFT": 16, "forms that DFT began to relax": 6}, "other_forms": [{"form": "[WO(OH)₃(H₂O)]", "spin": "doublet", "shape": "trigonal bipyramidal", "donors": {"OH": 3, "O": 1, "H₂O": 1}, "free_energy_above_it_with_no_outer_waters_kJ_per_mol": {"ωB97M-V": -7.4, "PBE0-D3(BJ)": -13.0, "r²SCAN-D4": -7.8, "LC-ωPBE-D3(BJ)": -9.9}}], "B3LYP-D4_harmonic_wavenumbers_cm⁻¹": "103 135 153 158 170 175 200 203 216 239 256 270 287 298 348 369 377 443 524 540 561 608 683 744 799 862 934 1563 1590 3716 3750 3752 3764 3774 3786 3831", "B3LYP-D4_atoms_Å": "W 0.000 0.000 0.000; O -0.368 -1.094 1.288; O 0.300 1.730 0.938; O 0.020 -1.163 -1.609; O 2.149 -0.389 0.076; O 0.859 1.450 -1.740; O -1.755 0.662 -0.545; H 2.747 0.354 0.271; H 1.368 1.011 -2.441; H -2.050 1.464 -0.084; H 1.411 2.186 -1.431; H 1.202 1.909 1.249; H 2.541 -0.874 -0.671; H -0.768 -1.124 -2.173", "forms_compared_with_outer_waters": {"about": "Each is from its own search, and as DFT left it. Their free energies are by ωB97M-V and the learned potential's vibrations, and are unsure by about 10 kJ/mol. ", "forms": [{"form": "[WO(OH)₃(H₂O)₂]", "spin": "doublet", "shape": "octahedral", "donors": {"O": 1, "OH": 3, "H₂O": 2}, "free_energy_kJ_per_mol": 0}, {"form": "[WO(OH)₃(H₂O)]", "spin": "doublet", "shape": "trigonal bipyramidal", "donors": {"OH": 3, "O": 1, "H₂O": 1}, "free_energy_kJ_per_mol": 18}]}, "its_clusters_with_outer_waters": [{"hydrogen_bonds_given_to_the_outer_waters": 7, "hydrogen_bonds_taken_from_them": 5, "ωB97M-V_charge_on_them_e": 0.14, "B3LYP-D4_bonds_to_the_centre_Å": {"O": [1.739], "OH": [1.958, 1.996, 2.005], "H₂O": [2.163, 2.355]}, "ωB97M-V_chemical_potential_less_that_with_no_outer_waters_kJ_per_mol": -19.6}, {"hydrogen_bonds_given_to_the_outer_waters": 7, "hydrogen_bonds_taken_from_them": 6, "ωB97M-V_charge_on_them_e": 0.01, "B3LYP-D4_bonds_to_the_centre_Å": {"O": [1.724], "OH": [1.959, 2.006, 2.019], "H₂O": [2.142, 2.411]}, "ωB97M-V_chemical_potential_less_that_with_no_outer_waters_kJ_per_mol": -17.7}], "the_first_cluster's_B3LYP-D4_atoms_Å": "W 0.000 0.000 0.000; O -0.070 -0.627 1.620; O 0.106 1.958 0.375; O -0.093 -1.688 -1.078; O 2.157 -0.131 -0.091; O 0.515 0.831 -2.143; O -1.884 0.241 -0.474; H 2.680 0.708 -0.239; H 0.901 0.199 -2.801; H -2.310 1.078 -0.173; H 1.035 1.670 -2.218; H 0.900 2.252 0.875; H 2.488 -0.798 -0.756; H 0.748 -2.125 -1.291; O 1.807 3.223 -2.298; H 2.009 3.597 -3.169; H 1.022 3.724 -1.940; O 3.513 2.127 -0.494; H 3.002 2.609 -1.191; H 4.426 2.062 -0.813; O -0.370 4.170 -1.075; H -1.185 4.030 -1.603; H -0.297 3.354 -0.509; O -2.760 3.474 -2.399; H -2.581 2.593 -2.815; H -3.365 3.944 -2.992; O -1.271 -1.424 -4.573; H -1.634 -0.585 -4.214; H -1.544 -2.090 -3.896; O -3.269 2.579 0.173; H -2.749 3.138 0.771; H -3.171 3.000 -0.712; O -2.045 0.942 -3.173; H -2.273 0.543 -2.303; H -1.083 1.085 -3.029; O 1.339 -0.941 -4.041; H 1.750 -0.554 -4.828; H 0.408 -1.185 -4.305; O 2.713 -1.983 -1.919; H 3.586 -2.361 -2.103; H 2.348 -1.677 -2.783; O 2.324 2.726 1.956; H 2.286 1.884 2.465; H 2.923 2.550 1.202; O 1.916 0.347 3.360; H 2.659 -0.275 3.324; H 1.226 -0.054 2.786; O -1.985 -2.990 -2.420; H -1.297 -2.527 -1.863; H -1.735 -3.925 -2.407"}], "run_times": ["a search by a learned potential (OrbMol-v2, with a cheap continuum), with single points by B3LYP-D4 in C-PCM water in PySCF, 3 runs (3 to 17 atoms): 18 to 159 s each on 8 vCPUs (AMD EPYC, Intel Xeon).", "relaxation of the likeliest forms by B3LYP-D4 in C-PCM water, in PySCF, 2 runs (14 atoms): 306 to 412 s each on 8 vCPUs (AMD EPYC).", "a search by a learned potential (OrbMol-v2, with a cheap continuum), with single points and forces by B3LYP-D4 in C-PCM water in PySCF, 2 runs (17 atoms): 169 to 187 s each on 8 vCPUs (AMD EPYC, Intel Xeon).", "relaxation of the likeliest forms by B3LYP-D4 in C-PCM water, in PySCF, 2 runs (3 to 11 atoms): 17 to 75 s each on 4 vCPUs (AMD EPYC, Intel Xeon).", "vibrations by B3LYP-D4 in C-PCM water, in PySCF, 3 runs (2 to 11 atoms): 5 to 345 s each on 4 vCPUs (AMD EPYC).", "def2-TZVPD single points in PySCF, in four functionals in SMD water, and in ωB97M-V also in C-PCM and a vacuum, 10 runs (2 to 14 atoms): 5 to 384 s each on 4 vCPUs (AMD EPYC, Intel Xeon).", "vibrations by B3LYP-D4 in C-PCM water, in PySCF, 3 runs (14 atoms): 179 to 214 s each on 16 vCPUs (AMD EPYC).", "a search for forms with more bound waters by a learned potential (OrbMol-v2, with a cheap continuum), with single points by B3LYP-D4 in C-PCM water in PySCF (17 atoms): 49 s on 8 vCPUs (AMD EPYC).", "a search of outer waters by a learned potential (OrbMol-v2, with a cheap continuum), 8 runs (47 to 50 atoms): 587 to 1,408 s each on 32 vCPUs (AMD EPYC, Intel Xeon).", "relaxation with outer waters by B3LYP-D4 in C-PCM water, in PySCF, 16 runs (47 to 50 atoms): 557 to 2,383 s each on 16 vCPUs (AMD EPYC).", "a search of outer waters by a learned potential (OrbMol-v2, with a cheap continuum), with a closed-shell stand-in for the centre, 8 runs (47 to 50 atoms): 618 to 1,527 s each on 32 vCPUs (AMD EPYC, Intel Xeon).", "def2-TZVPD single points in PySCF, in three functionals in SMD water, 8 runs (47 to 50 atoms): 990 to 1,819 s each on 16 vCPUs (AMD EPYC, Intel Xeon).", "vibrations with outer waters by B3LYP-D4 in C-PCM water, in PySCF, 10 runs (50 atoms): 1,382 to 2,042 s each on 32 vCPUs (AMD EPYC, Intel Xeon).", "relaxation by B3LYP-D4 in C-PCM water, in PySCF (2 atoms): 17 s on 4 vCPUs (AMD EPYC)."]}